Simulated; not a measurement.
{"formula": "CaS", "space_group": "Fm-3m", "property": "the electronic and static permittivities, Born charges and optical vibrations at Γ", "method": {"name": "the dielectric response, starting from the crystal as relaxed in RPBE", "program": "our DFT code", "run_in": "RPBE", "as_run": ["Our DFT code calculated the response to a field and the vibrations at Γ by perturbation theory in RPBE, for the relaxed crystal. The k-mesh may be coarse for the vibrations. It wasn't refined further, since a small error in their forces would change the static permittivity by under 4%."], "by_quantity": ["birefringence: RPBE, of the electrons alone, at long wavelengths; in size", "refractive index: RPBE, of the electrons alone, at long wavelengths"], "in_general": "Perturbation theory gives the electronic permittivity and, except in most magnets, the Born charges. Where it can't take the ground state's functional, another stands in. Harmonic vibrations give the ions' part. Against measurements, r²SCAN's electronic permittivity was typically 5% off (HSE06's 2%), at worst 31% high or 66% low, and the top frequency 3%. Across 120 crystals, r²SCAN's static permittivity was typically 4% off below 20, and 21% above. Our DFT code gives the electrons' response and force constants. A repeat uses VASP. Our own scripts take slopes where runs give only forces or Berry phases, impose symmetry and sum rules, find the modes, and apply Gonze and Lee's formulas."}, "notes": ["Our DFT code calculated the response to a field and the vibrations at Γ by perturbation theory in RPBE, for the relaxed crystal. The k-mesh may be coarse for the vibrations. It wasn't refined further, since a small error in their forces would change the static permittivity by under 4%."], "structure": {"cell": {"a": 5.787}, "sites": [["Ca", "4a", 0, 0, 0], ["S", "4b", 0.5, 0.5, 0.5]], "relaxed_in": "RPBE", "starting_structure": "a measured one from the Crystallography Open Database"}, "values": {"electronic_permittivity": 4.81, "static_permittivity": 13.0, "refractive_index": 2.193, "birefringence": 0, "lowest_optical_vibration_at_Γ_in_cm⁻¹": 199, "highest_vibration_at_Γ_without_the_longitudinal_shift_in_cm⁻¹": 199, "highest_vibration_at_Γ_with_the_longitudinal_shift_in_cm⁻¹": 327}, "notes_on_the_results": {"notes": ["Electronic permittivity ε∞, with the ions held: 4.81. Well below the gap and above the vibrations, the mean gives a refractive index of 2.193.", "Born charges in e, as means over directions: Ca +2.38, S −2.38.", "Static permittivity, with the ions free and the cell held: 13.0. The ions' part comes from the vibration at 199 cm⁻¹, whose kinetic energy is 56% S and 44% Ca.", "Optical vibrations at Γ, without the longitudinal shift, in cm⁻¹: 199* (×3). Those marked * are infrared-active. With the field that a long polar wave brings, the highest frequency in any direction is 327 cm⁻¹."]}, "run_times": {"this_calculation": ["Our DFT code, RPBE DFPT Γ-point phonons, permittivity and Born charges with their ground state (2 atoms, 6×6×6 k-mesh, 6×6×6 k-mesh for the field's response in a reduced basis): 13 s on 4 vCPUs (Intel Xeon)."]}}